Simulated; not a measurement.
{"formula": "Zr4GaC2P", "space_group": "P-6m2", "property": "plasma frequency and Fermi velocity", "method": {"name": "r²SCAN", "program": "The DFT code and BoltzTraP2 26.3.1", "known_error": "In our tests on 28 metals, its plasma frequencies missed the measured ones by 13% in the median and were mostly too high, most of all in the magnets Fe and FeSn, at 1.7 and 2.6 times the measured."}, "notes": ["BoltzTraP2 interpolated the bands from 120 irreducible k-points. The sums over the Fermi surface are at 300 K, without spin–orbit coupling. The plasma frequency is Drude's, unscreened. All electrons are taken to have one mean free path λ, which isn't calculated. Correlations that make electrons heavier are left out."], "structure": {"cell": {"a": 3.408, "c": 13.061}, "sites": [["Zr", "2g", 0, 0, 0.3634], ["Zr", "2h", "1/3", "2/3", 0.1684], ["Ga", "1a", 0, 0, 0], ["C", "2i", "2/3", "1/3", 0.2633], ["P", "1d", "1/3", "2/3", 0.5]], "relaxed_in": "r²SCAN", "starting_structure": "a calculated one from the Open Quantum Materials Database"}, "values": {"plasma_frequency_eV": 3.75, "rms_fermi_velocity_1e5_m_per_s": 5.14, "resistivity_times_mean_free_path_1e-16_ohm_m2": 18.2, "lowest_plasma_frequency_eV": 1.41, "highest_plasma_frequency_eV": 4.48, "resistivity_times_mean_free_path_along_best_axis_1e-16_ohm_m2": 12.7, "resistivity_times_mean_free_path_along_worst_axis_1e-16_ohm_m2": 125}, "ground_state": {"method": "r²SCAN", "program": "dft", "energy_above_hull_meV_per_atom": 51, "magnetic_order": "none"}, "notes_on_the_results": {"notes": ["The plasma frequency is 4.48 eV in the ab plane and 1.41 along c, with a root mean square of 3.75. On their own k-mesh, these sums have 0.33 states per eV and atom at the Fermi level.", "The resistivity times λ is 12.7 × 10⁻¹⁶ Ω m² in the ab plane and 125 along c, with a harmonic mean of 18.2."]}, "run_times": {"this_property": ["r²SCAN single point with band energies, 2 runs (8 atoms, 432 k-points): 20 s (bands at 72 k-points) and 25 s (bands at 120 k-points) on 4 vCPUs (AMD EPYC).", "r²SCAN single point with band energies (8 atoms, 432 k-points, bands at 320 k-points): 14 s on 16 vCPUs (AMD EPYC).", "BoltzTraP2, band interpolation and Boltzmann transport, 2 runs (8 atoms, 6 bands): 4 s (72 irreducible k-points) and 4 s (120 irreducible k-points) on 4 vCPUs (Intel Xeon).", "Together these used 7.3 vCPU-minutes."]}}